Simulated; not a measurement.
{"formula": "Mg5Pt4Sn", "space_group": "P4/mmm", "property": "plasma frequency and Fermi velocity", "method": {"name": "r²SCAN", "program": "The DFT code and BoltzTraP2 26.3.1", "known_error": "In our tests on 28 metals, its plasma frequencies missed the measured ones by 13% in the median and were mostly too high, most of all in the magnets Fe and FeSn, at 1.7 and 2.6 times the measured."}, "notes": ["BoltzTraP2 interpolated the bands from 816 irreducible k-points. The sums over the Fermi surface are at 300 K, without spin–orbit coupling. The plasma frequency is Drude's, unscreened. All electrons are taken to have one mean free path λ, which isn't calculated. Correlations that make electrons heavier are left out."], "caution": "The crystal's structure or ground state is in some doubt; see the notes after the results.", "structure": {"cell": {"a": 3.017, "c": 18.641}, "sites": [["Mg", "1a", 0, 0, 0], ["Mg", "2g", 0, 0, 0.1834], ["Mg", "2g", 0, 0, 0.3658], ["Pt", "2h", 0.5, 0.5, 0.0922], ["Pt", "2h", 0.5, 0.5, 0.2772], ["Sn", "1d", 0.5, 0.5, 0.5]], "relaxed_in": "r²SCAN", "starting_structure": "a calculated one from the Alexandria database"}, "values": {"plasma_frequency_eV": 6.32, "rms_fermi_velocity_1e5_m_per_s": 10.9, "resistivity_times_mean_free_path_1e-16_ohm_m2": 14.2, "lowest_plasma_frequency_eV": 5.72, "highest_plasma_frequency_eV": 6.6, "resistivity_times_mean_free_path_along_best_axis_1e-16_ohm_m2": 13.5, "resistivity_times_mean_free_path_along_worst_axis_1e-16_ohm_m2": 15.7}, "ground_state": {"method": "r²SCAN", "program": "dft", "energy_above_hull_meV_per_atom": 58, "magnetic_order": "none"}, "notes_on_the_results": {"notes": ["The plasma frequency is 6.60 eV in the ab plane and 5.72 along c, with a root mean square of 6.32. On their own k-mesh, these sums have 0.22 states per eV and atom at the Fermi level.", "The resistivity times λ is 13.5 × 10⁻¹⁶ Ω m² in the ab plane and 15.7 along c, with a harmonic mean of 14.2.", "The remaining notes are on the crystal's structure and ground state.", "The crystal's relaxation moved far from the starting structure."]}, "run_times": {"this_property": ["r²SCAN single point with band energies (10 atoms, 324 k-points, bands at 63 k-points): 18 s on 4 vCPUs (AMD EPYC).", "r²SCAN single point with band energies, 6 runs (10 atoms, 324 k-points): from 13 s (bands at 320 k-points) to 19 s (bands at 816 k-points) on 16 vCPUs (AMD EPYC), summing to 95 s.", "BoltzTraP2, band interpolation and Boltzmann transport, 4 runs (10 atoms, 9 bands): from 16 s (63 irreducible k-points) to 24 s (816 irreducible k-points) on 4 vCPUs (AMD EPYC), summing to 75 s.", "Together these used 32 vCPU-minutes."]}}